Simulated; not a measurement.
{"formula": "Li2ZnSnSe4", "space_group": "Pc", "property": "formation and cohesive energy", "units": {"formation energy": "eV per atom", "cohesive energy": "eV per atom"}, "notes": ["The measured volume is a single paper's, mostly at room temperature, and other papers' can differ from it by 1 or 2%.", "These energies are for 0 K, without zero-point motion, and without spin–orbit coupling unless their method names it.", "The starting structure is a measured one from the Crystallography Open Database, with 16 atoms in the primitive cell.", "A method without structure_from relaxed the crystal itself. Its time sums all of its runs on this crystal, with any search of magnetic orders. A method with structure_from starts from that ground state, whose runs its time leaves out, and so does one with relaxed_again_from, which then relaxes the crystal by its own method. Runs on elements and free atoms, which many crystals share, are mostly left out too. Machines differ, so like runs' times can differ severalfold. K-points are counted before symmetry."], "calculated": {"the local density approximation": [{"method": "LDA", "program": "our DFT code", "notes": ["Its PAW files were made for PBE, and in tests two programs' LDA formation energies typically differed by 0.01 eV per atom, and by 0.02 in oxides."], "values": {"formation energy": -0.785}, "volume_above_measured_percent": -4.4, "vCPU_hours": 0.2, "longest_run": "Our DFT code, LDA single point (16 atoms, 96 k-points): 56 s on 4 vCPUs (Intel Xeon)"}], "GGAs": [{"method": "AM05", "program": "VASP 6.6.1", "values": {"formation energy": -0.788}, "volume_above_measured_percent": 1.9}, {"method": "BLYP", "program": "our DFT code", "values": {"formation energy": -0.887}, "volume_above_measured_percent": 10.4, "vCPU_hours": 0.26, "longest_run": "Our DFT code, BLYP single point with band energies (16 atoms, 24 k-points, bands at 10 k-points): 32 s on 4 vCPUs (Intel Xeon)"}, {"method": "PBE", "program": "VASP 6.6.1", "values": {"formation energy": -0.82}, "volume_above_measured_percent": 4.7}, {"method": "PBE", "program": "our DFT code", "values": {"formation energy": -0.821}, "volume_above_measured_percent": 4.6, "vCPU_hours": 0.2, "longest_run": "Our DFT code, PBE single point (16 atoms, 96 k-points): 57 s on 4 vCPUs (Intel Xeon)"}, {"method": "PBEsol", "program": "our DFT code", "values": {"formation energy": -0.781}, "volume_above_measured_percent": -0.2, "vCPU_hours": 0.24, "longest_run": "Our DFT code, PBEsol single point (16 atoms, 96 k-points): 62 s on 4 vCPUs (Intel Xeon)"}, {"method": "PBEsol", "program": "VASP 6.6.1", "values": {"formation energy": -0.779}, "volume_above_measured_percent": -0.1}, {"method": "revPBE", "program": "our DFT code", "values": {"formation energy": -0.798}, "volume_above_measured_percent": 8.6, "vCPU_hours": 0.37, "longest_run": "Our DFT code, revPBE single point (16 atoms, 96 k-points): 70 s on 4 vCPUs (Intel Xeon)"}, {"method": "RPBE", "program": "our DFT code", "values": {"formation energy": -0.794}, "volume_above_measured_percent": 9.6, "vCPU_hours": 0.2, "longest_run": "Our DFT code, RPBE single point (16 atoms, 36 k-points, spin-polarised): 32 s on 4 vCPUs (AMD EPYC)"}], "GGAs with dispersion forces": [{"method": "BEEF-vdW", "program": "VASP 6.6.1", "values": {"formation energy": -0.841}, "volume_above_measured_percent": 5.8}, {"method": "optB86b-vdW", "program": "VASP 6.6.1", "values": {"formation energy": -0.803}, "volume_above_measured_percent": 1.7}, {"method": "optB88-vdW", "program": "VASP 6.6.1", "values": {"formation energy": -0.843}, "volume_above_measured_percent": 2.8}, {"method": "PBE+D3", "program": "our DFT code", "values": {"formation energy": -0.795}, "volume_above_measured_percent": -1.5, "vCPU_hours": 0.31, "longest_run": "Our DFT code, PBE+D3 single point (16 atoms, 96 k-points): 57 s on 4 vCPUs (Intel Xeon)"}, {"method": "rev-vdW-DF2", "program": "VASP 6.6.1", "values": {"formation energy": -0.808}, "volume_above_measured_percent": 2.0}, {"method": "revPBE+D3", "program": "our DFT code", "values": {"formation energy": -0.776}, "volume_above_measured_percent": -3.6, "vCPU_hours": 0.34, "longest_run": "Our DFT code, revPBE+D3 single point with band energies (16 atoms, 36 k-points, bands at 84 k-points): 39 s on 16 vCPUs (AMD EPYC)"}, {"method": "rVV10", "program": "VASP 6.6.1", "values": {"formation energy": -0.803}, "volume_above_measured_percent": 4.1}, {"method": "vdW-DF-cx", "program": "VASP 6.6.1", "values": {"formation energy": -0.774}, "volume_above_measured_percent": 1.3}, {"method": "vdW-DF2", "program": "VASP 6.6.1", "values": {"formation energy": -0.88}, "volume_above_measured_percent": 10.7}, {"method": "vdW-DF3-opt2", "program": "VASP 6.6.1", "values": {"formation energy": -0.8}, "volume_above_measured_percent": 1.1}], "meta-GGAs": [{"method": "LAK", "program": "VASP 6.6.1", "values": {"formation energy": -0.955}, "volume_above_measured_percent": 6.1}, {"method": "MS2", "program": "VASP 6.6.1", "values": {"formation energy": -0.857}, "volume_above_measured_percent": 0.5}, {"method": "r²SCAN", "program": "our DFT code", "values": {"formation energy": -0.951, "cohesive energy": 3.2}, "volume_above_measured_percent": 1.8, "vCPU_hours": 0.24, "longest_run": "Our DFT code, r²SCAN single point (16 atoms, 36 k-points, spin-polarised): 24 s on 4 vCPUs (AMD EPYC)"}, {"method": "r²SCAN", "program": "VASP 6.6.1", "values": {"formation energy": -0.95, "cohesive energy": 3.2}, "volume_above_measured_percent": 1.9}, {"method": "r²SCAN+D3", "program": "our DFT code", "values": {"formation energy": -0.948}, "volume_above_measured_percent": -0.6, "vCPU_hours": 0.22, "longest_run": "Our DFT code, r²SCAN+D3 single point with band energies (16 atoms, 36 k-points, bands at 6 k-points): 36 s on 4 vCPUs (Intel Xeon)"}, {"method": "r²SCAN+D4", "program": "our DFT code", "values": {"formation energy": -0.943}, "volume_above_measured_percent": 0.3, "vCPU_hours": 0.25, "longest_run": "Our DFT code, r²SCAN+D4 single point (16 atoms, 36 k-points, spin-polarised): 69 s on 4 vCPUs (Intel Xeon)"}, {"method": "r²SCAN+rVV10", "program": "our DFT code", "values": {"formation energy": -0.933, "cohesive energy": 3.33}, "volume_above_measured_percent": -0.1, "vCPU_hours": 0.32, "longest_run": "Our DFT code, r²SCAN+rVV10 single point with band energies (16 atoms, 36 k-points, bands at 6 k-points): 40 s on 4 vCPUs (Intel Xeon)"}, {"method": "SCAN", "program": "VASP 6.6.1", "values": {"formation energy": -0.903}, "volume_above_measured_percent": 0.9}, {"method": "r²SCAN+rVV10, corrected for spin–orbit coupling", "program": "our DFT code", "structure_from": "r²SCAN+rVV10", "spin_orbit_shift_from": {"formation energy": "r²SCAN+rVV10+SOC in our DFT code"}, "values": {"formation energy": -0.931}, "vCPU_hours": 0.08, "longest_run": "Our DFT code, r²SCAN+rVV10+SOC single point with band energies (16 atoms, 3×3×3 k-mesh, bands at 12 k-points): 18 s on 16 vCPUs (AMD EPYC)"}, {"method": "r²SCAN, corrected for spin–orbit coupling", "program": "our DFT code", "structure_from": "r²SCAN", "spin_orbit_shift_from": {"formation energy": "r²SCAN+SOC in our DFT code"}, "values": {"formation energy": -0.949}, "vCPU_hours": 0.14, "longest_run": "Our DFT code, r²SCAN+SOC single point with band energies (16 atoms, 3×3×3 k-mesh, bands at 12 k-points): 32 s on 16 vCPUs (AMD EPYC)"}], "hybrid functionals": [{"method": "B3LYP", "program": "our DFT code", "values": {"formation energy": -0.993}, "volume_above_measured_percent": 6.6, "vCPU_hours": 0.9, "longest_run": "Our DFT code, B3LYP single point with band energies (16 atoms, 24 k-points, bands at 2 k-points): 75 s on 16 vCPUs (Intel Xeon)"}, {"method": "HSE06", "program": "our DFT code", "values": {"formation energy": -0.937}, "volume_above_measured_percent": 2.3, "vCPU_hours": 0.99, "longest_run": "Our DFT code, HSE06 relaxation (16 atoms, 18 k-points, 4 steps): 71 s on 16 vCPUs (AMD EPYC)"}, {"method": "HSE06", "program": "VASP 6.6.1", "values": {"formation energy": -0.937}, "volume_above_measured_percent": 1.7}, {"method": "HSE06+D3", "program": "our DFT code", "values": {"formation energy": -0.937}, "volume_above_measured_percent": -4.2, "vCPU_hours": 1.0, "longest_run": "Our DFT code, HSE06 single point with band energies (16 atoms, 36 k-points, bands at 3 k-points): 76 s on 16 vCPUs (AMD EPYC)"}, {"method": "HSEsol", "program": "our DFT code", "values": {"formation energy": -0.928}, "volume_above_measured_percent": -0.9, "vCPU_hours": 2.8, "longest_run": "Our DFT code, HSEsol relaxation (16 atoms, 18 k-points, 4 steps): 4.8 min on 16 vCPUs (AMD EPYC)"}, {"method": "PBE0", "program": "our DFT code", "values": {"formation energy": -0.946}, "volume_above_measured_percent": 2.0, "vCPU_hours": 0.84, "longest_run": "Our DFT code, PBE0 single point with band energies (16 atoms, 36 k-points, bands at 3 k-points): 56 s on 16 vCPUs (AMD EPYC)"}, {"method": "r²SCAN0", "program": "our DFT code", "values": {"formation energy": -1.028}, "volume_above_measured_percent": 0.7, "vCPU_hours": 1.1, "longest_run": "Our DFT code, r²SCAN0 relaxation (16 atoms, 18 k-points, 5 steps): 98 s on 16 vCPUs (AMD EPYC)"}, {"method": "r²SCANh", "program": "our DFT code", "values": {"formation energy": -0.984}, "volume_above_measured_percent": 1.4, "vCPU_hours": 0.78, "longest_run": "Our DFT code, r²SCANh relaxation (16 atoms, 18 k-points, 4 steps): 62 s on 16 vCPUs (AMD EPYC)"}, {"method": "HSE06, corrected for spin–orbit coupling", "program": "our DFT code", "structure_from": "HSE06", "spin_orbit_shift_from": {"formation energy": "r²SCAN+SOC in our DFT code"}, "values": {"formation energy": -0.935}, "vCPU_hours": 0.54, "longest_run": "Our DFT code, HSE06+SOC single point (16 atoms, 12 k-points): 72 s on 16 vCPUs (AMD EPYC)"}]}, "without_a_value": [{"methods": ["r²SCAN in ABINIT"], "why": "It gave no result. The electrons did not reach self-consistency."}, {"methods": ["revTPSS in VASP"], "why": "Our set-up doesn't run it."}, {"methods": ["r²SCAN-L in VASP"], "why": "Our set-up doesn't run it."}, {"methods": ["OFR2 in VASP"], "why": "Our set-up doesn't run it."}]}